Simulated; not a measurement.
{"formula": "Er5Tl3", "space_group": "P6_3/mcm", "property": "vacancy", "of": {"defect": "Tl vacancy", "charge": 0}, "method": {"name": "r²SCAN supercell, relaxed in a fixed cell", "program": "our DFT code", "known_error": "In 25 pure metals the vacancy's energy was 0.3 eV from the measured one on average and up to 1.1 eV off; no alloy or metallic compound was checked, and of magnetic compounds only two oxides, whose O vacancies were 0.3 and 0.9 eV too high."}, "notes": ["It is in a supercell of 48 atoms that repeats every 11.0 Å.", "Its cell was run without spin, so no moment was looked for.", "The 4f electrons of Er are held in the core, so their moments are left out, and their number can't change beside a vacancy.", "In the compound the chemical potential of Tl is at most its element's, and wherever it is lower, the vacancy costs less by as much.", "The values leave out spin–orbit coupling.", "The remaining notes are on the crystal's structure and ground state.", "Er is calculated as trivalent, with its 4f electrons held in the core, so their moment and levels are left out. Its PAW file is pslibrary's, regenerated with an added f projector that was set by agreement with VASP.", "The ground state's values with spin–orbit coupling are our DFT code's without it, plus the changes that VASP finds in r²SCAN, since our DFT code can't add it with our PAW files that hold 4f electrons in the core."], "values": {"formation_energy_with_its_atom_put_in_its_element_eV": 2.25, "element_as": "hcp Tl (space group P6_3/mmc)", "change_of_net_moment_without_4f_moments_muB": null}, "structure": {"cell": {"a": 8.875, "c": 6.553}, "sites": [["Er", "4d", "1/3", "2/3", 0], ["Er", "6g", 0.2365, 0, 0.25], ["Tl", "6g", 0.5981, 0, 0.25]], "relaxed_in": "r²SCAN", "starting_structure": "a calculated one from the Materials Project"}, "ground_state": {"method": "r²SCAN", "program": "our DFT code", "energy_above_hull_meV_per_atom": 7, "magnetic_order_without_4f_moments": "none"}, "notes_on_the_results": {"notes": ["Relaxing moves the nearest atoms: 9 Er by between 0.05 Å inwards and 0.14 Å outwards; 2 Tl by between 0.18 Å inwards and 0.03 Å outwards.", "The vacancy is set against the supercell relaxed without it, which lies 0.14 eV under the undistorted crystal. One Er lies 8.1 Å away, about as far as the supercell reaches, yet its bond to one Tl, which is 6.6 Å from the defect, goes from 3.88 to 3.76 Å. So the distortion may be that of the defect and its copies together, and a lone one's may differ. A learned potential (PET-OMat) finds the crystal itself ready to distort, as DFT does, so DFT started from the undistorted crystal. Other minima weren't looked for, and one may be lower.", "The remaining notes are on the crystal's structure and ground state.", "An estimate puts this formula's other structure higher. It rests on a stored DFT result in our DFT code's r²SCAN+rVV10, shifted by a fit to the scale of our DFT code's r²SCAN. Only the shift depends on a structure that a learned potential relaxed."]}, "run_times": {"this_property": ["The learned potential PET-OMat, relaxations of a supercell with a vacancy (47 atoms, 1 defect position): 34 s on 16 vCPUs (AMD EPYC).", "Our DFT code, r²SCAN relaxation in a fixed cell, 2 runs (3×3×3 k-mesh): 67 s (47 atoms, 8 steps) and 1.9 min (48 atoms, 5 steps) on 16 vCPUs.", "Our DFT code, r²SCAN single point, 4 runs: from 31 s (16 atoms, 324 k-points) to 3.5 min (48 atoms, 108 k-points) on 16 vCPUs (Intel Xeon), summing to 8.4 min.", "Our DFT code, r²SCAN single point (16 atoms, 81 k-points): 32 s on 4 vCPUs (Intel Xeon).", "Together these used 3.2 vCPU-hours.", "Its runs, timed or not, include those on the perfect crystal, but not any shared ones behind its element's energy."]}}